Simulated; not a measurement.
{"material": "GaN with Zn on 8.33% of the cation sites and Zr on 8.33% of the cation sites, as a (0001) film at +2% biaxial strain", "wanted": "its permittivity, stiffness and piezoelectric constants", "series": ["GaN with 4 X on cation sites and 4 Zr on cation sites, in a cell of 48 formula units, as a film at +2% strain: the element X changes", "GaN with 4 Zn on cation sites and 4 X on cation sites, in a cell of 48 formula units, as a film at +2% strain: the element X changes", "GaN with 4 Zn on cation sites and 4 Zr on cation sites, in a cell of 48 formula units, as a film: the strain changes", "GaN with n Zn on cation sites and n Zr on cation sites, in a cell of 48 formula units, as a film at +2% strain: the number n changes"], "method": "Plane-wave PAW DFT in our DFT code, at 0 K, in a neutral periodic cell of 48 formula units, Ga40Zn4Zr4N48, with a smooth cutoff centred at 570 eV (510 in HSE06). Structures were searched with the learned potential PET-MAD, and relaxed on the forces of r²SCAN+rVV10. The cations are in one fixed quasi-random arrangement. The film is a bulk cell with no surfaces, whose plane is held at this strain from the same composition's stress-free wurtzite phase (positive is tensile). Its height is free. Values in r²SCAN, PBEsol and LDA are each relaxed again in that functional, on its own lattice. Gaps are between the last filled and the first empty level on four k-points that include Γ, after a search for lower electronic states, and HSE06's are on the r²SCAN+rVV10 structures. Optical permittivities and Born charges are by perturbation theory, on k-points that our DFT code refines. The ions' harmonic response, the stiffness and the Berry phases are by finite differences on a shifted 2×2×2 k-mesh.", "definitions": "Permittivities are relative and at fixed strain, stiffnesses are at fixed field, and piezoelectric constants are the proper ones. All are those of one domain, with no part from moving walls, hopping defects or a change of phase. Axis 3 is c, from a cation to the anion that it bonds along c, and the tensors are averaged about it. d33f = e33/C33 and e31f = e31 − e33·C13/C33 are a clamped film's, kt² = e33²/(e33² + ε₀·ε33·C33), and the sound speed is the longitudinal one at open circuit. Stiffnesses are the slopes of the stress in the strained state, and C13 is that of σ3. The effective polar frequency is that at which one vibration with all the Born charges' strength would give the ions' part of the permittivity. The shifts are means along axis 3, for a field or a strain along it, and linearity is tested only there. Coordinations are Hoppe's effective ones.", "known_errors": ["Mean errors of r²SCAN+rVV10 against measurements at room temperature, with marks that were set beforehand: undoped wurtzites' stiffness, 5% on 15 values (mark 10%); undoped wurtzites' piezoelectric constants, 17% on 6 values (mark 20%); undoped wurtzites' static permittivity, 8% on 5 values (mark 15%); d33 in wurtzite alloys other than AlScN, 57% on 4 values (mark 30%), which misses; their gain in d33, 37% on 6 changes with doping (mark 50%); wurtzites' optical permittivity, 12% on 11 values (mark 10%) and 37% on 5 changes with doping (mark 50%), which misses.", "For GaN alone, the sizes were off by these amounts: static permittivity +0 to +1% (2 values); stiffness −2 to +5% (5 values); optical permittivity +1% (1 value).", "Most alloys' measured values are films' or resonators', and laboratories differ by up to about half, so that error may not all be the method's. Strained films, GaN's piezoelectric constants and hosts other than AlN, GaN and ZnO weren't checked against measurements.", "Against denser k-meshes, in three alloys, the semilocal permittivities, stiffnesses and e33 moved by 0.2% at most, and the shears' e by under 2%.", "In 8 polar cells VASP, along our DFT code's patterns of shifts, differed on average by 12.6% in the ions' part of ε33, 1.2% in e33 and 0.3% in C33.", "In 12 nitride alloys, the standard deviation between two or three quasi-random arrangements was 0 to 8% in e33, 1 to 12% in d33f and 0 to 5% in ε33."], "phases": {"wurtzite": {"static_permittivity_33": {"r²SCAN+rVV10": 13.71, "r²SCAN": 13.85, "PBEsol": 14.77, "LDA": 14.17}, "static_permittivity_11": {"r²SCAN+rVV10": 11.04, "r²SCAN": 11.14, "PBEsol": 11.71, "LDA": 11.26}, "optical_permittivity_33": {"r²SCAN+rVV10": 6.0, "r²SCAN": 5.99, "PBEsol": 6.62, "LDA": 6.41}, "optical_permittivity_11": {"r²SCAN+rVV10": 5.9, "r²SCAN": 5.89, "PBEsol": 6.46, "LDA": 6.27}, "e33_C_per_m2": {"r²SCAN+rVV10": 1.5, "r²SCAN": 1.42, "PBEsol": 1.5, "LDA": 1.57}, "e31_C_per_m2": {"r²SCAN+rVV10": -0.31, "r²SCAN": -0.27, "PBEsol": -0.31, "LDA": -0.35}, "e15_C_per_m2": {"r²SCAN+rVV10": -0.19, "r²SCAN": -0.16, "PBEsol": -0.18, "LDA": -0.21}, "d33f_pm_per_V": {"r²SCAN+rVV10": 5.01, "r²SCAN": 4.8, "PBEsol": 5.32, "LDA": 5.2}, "e31f_C_per_m2": {"r²SCAN+rVV10": -0.81, "r²SCAN": -0.72, "PBEsol": -0.81, "LDA": -0.88}, "thickness_coupling_kt2_percent": {"r²SCAN+rVV10": 5.8, "r²SCAN": 5.3, "PBEsol": 5.7, "LDA": 6.1}, "C33_GPa": {"r²SCAN+rVV10": 299, "r²SCAN": 296, "PBEsol": 282, "LDA": 302}, "C11_GPa": {"r²SCAN+rVV10": 298, "r²SCAN": 295, "PBEsol": 282, "LDA": 301}, "C12_GPa": {"r²SCAN+rVV10": 112, "r²SCAN": 108, "PBEsol": 105, "LDA": 115}, "C13_GPa": {"r²SCAN+rVV10": 99, "r²SCAN": 95, "PBEsol": 94, "LDA": 102}, "C44_GPa": {"r²SCAN+rVV10": 89, "r²SCAN": 89, "PBEsol": 83, "LDA": 87}, "sound_speed_along_c_km_per_s": {"r²SCAN+rVV10": 7.34, "r²SCAN": 7.31, "PBEsol": 7.13, "LDA": 7.29}, "gap_eV": {"r²SCAN+rVV10": 1.87, "r²SCAN": 1.87, "PBEsol": 1.44, "LDA": 1.64, "HSE06": 2.74}, "lattice_constants_A": {"r²SCAN+rVV10": [3.288, 5.127], "r²SCAN": [3.295, 5.14], "PBEsol": [3.291, 5.134], "LDA": [3.261, 5.088]}, "what_explains_them_in_r²SCAN+rVV10": {"c_over_a": 1.559, "mean_u": 0.3861, "least_and_most_buckling_of_a_column_A": [0.4, 0.64], "volume_per_cation_site_A3": 24.0, "density_g_per_cm3": 5.892, "by_element": {"Ga": {"coordination": 4.0, "bond_A": 1.967, "bader_charge_e": 1.65, "born_charge_11_33_e": [2.7, 2.82], "shift_against_N_pm_per_MV_per_cm": 0.3, "shift_against_N_pm_per_percent_of_strain": 1.02}, "Zn": {"coordination": 4.0, "bond_A": 2.059, "bader_charge_e": 1.11, "born_charge_11_33_e": [1.98, 2.13], "shift_against_N_pm_per_MV_per_cm": 0.41, "shift_against_N_pm_per_percent_of_strain": 1.13}, "Zr": {"coordination": 4.0, "bond_A": 2.076, "bader_charge_e": 2.31, "born_charge_11_33_e": [3.78, 4.56], "shift_against_N_pm_per_MV_per_cm": 0.62, "shift_against_N_pm_per_percent_of_strain": 2.45}, "N": {"coordination": 3.9, "bond_A": 1.982, "bader_charge_e": -1.66, "born_charge_11_33_e": [-2.73, -2.91]}}, "mean_stress_in_the_plane_GPa": 7.4, "effective_polar_frequency_11_33_per_cm": [508, 441], "ions'_part_of_the_permittivity_33": {"linear": 7.71, "between fields of ±1 MV/cm": 7.71}, "with_the_ions_clamped": {"e33_C_per_m2": -0.83, "C33_GPa": 399}, "ions'_part_of_e33_C_per_m2": {"linear": 2.33, "between strains of ±0.5%": 2.33}}}}, "changes": {"from": "GaN with Zn on 8.33% of the cation sites and Zr on 8.33% of the cation sites, as a (0001) film at 0% biaxial strain", "the wurtzite phase's static permittivity along c": {"r²SCAN+rVV10": 0.76, "r²SCAN": 0.78, "PBEsol": 0.98, "LDA": 0.88, "methods_agree_on_the_sign": "yes"}, "the wurtzite phase's e33, in C/m²": {"r²SCAN+rVV10": 0.3, "r²SCAN": 0.29, "PBEsol": 0.31, "LDA": 0.3, "methods_agree_on_the_sign": "yes"}, "the wurtzite phase's d33 with its plane clamped, in pm/V": {"r²SCAN+rVV10": 1.42, "r²SCAN": 1.4, "PBEsol": 1.56, "LDA": 1.44, "methods_agree_on_the_sign": "yes"}, "the wurtzite phase's thickness coupling kt², in %": {"r²SCAN+rVV10": 2.2, "r²SCAN": 2.1, "PBEsol": 2.2, "LDA": 2.2, "methods_agree_on_the_sign": "yes"}, "the wurtzite phase's C33, in GPa": {"r²SCAN+rVV10": -36, "r²SCAN": -35, "PBEsol": -34, "LDA": -36, "methods_agree_on_the_sign": "yes"}}, "r²SCAN+rVV10_structure_of_the_wurtzite_phase": {"cell_A": [[9.864, 0.0, 0.0], [0.0, 11.39, 0.0], [0.0, 0.0, 10.254]], "fractional_positions": {"Ga": "0.9990 0.9993 0.9986; 0.1665 0.2468 0.9990; 0.0022 0.1618 0.2518; 0.1655 0.4085 0.2507; 0.9999 0.9987 0.5027; 0.1655 0.2439 0.5031; 0.0000 0.1658 0.7502; 0.1652 0.4134 0.7517; 0.0050 0.5026 0.9955; 0.1611 0.7553 0.9939; 0.0018 0.6724 0.2546; 0.1640 0.9246 0.2534; 0.9975 0.5004 0.5061; 0.1633 0.7582 0.5050; 0.0011 0.6685 0.7486; 0.1674 0.9193 0.7498; 0.3337 0.0001 0.9985; 0.5012 0.2480 0.9984; 0.3324 0.1662 0.2519; 0.4997 0.4035 0.2507; 0.5018 0.2423 0.5041; 0.3348 0.1636 0.7503; 0.3338 0.4935 0.9968; 0.4995 0.7564 0.9897; 0.5005 0.9290 0.2545; 0.5005 0.7590 0.5076; 0.4985 0.9195 0.7505; 0.8318 0.2437 0.9947; 0.6654 0.1593 0.2516; 0.6679 0.9984 0.5026; 0.8333 0.2453 0.5049; 0.6646 0.1654 0.7515; 0.8335 0.4164 0.7538; 0.6613 0.4982 0.9902; 0.8381 0.7541 0.9943; 0.8350 0.9238 0.2519; 0.6710 0.4980 0.5096; 0.8362 0.7530 0.5057; 0.6676 0.6684 0.7503; 0.8339 0.9185 0.7520", "Zn": "0.3325 0.0019 0.5024; 0.5005 0.4116 0.7509; 0.3319 0.6695 0.7559; 0.6667 0.9998 0.9988", "Zr": "0.3276 0.6701 0.2265; 0.3341 0.4991 0.4995; 0.8368 0.4122 0.2406; 0.6687 0.6727 0.2449", "N": "0.9997 0.0020 0.1903; 0.1635 0.2473 0.1906; 0.9986 0.1651 0.4423; 0.1554 0.4119 0.4414; 0.9992 0.0018 0.6922; 0.1657 0.2484 0.6932; 0.0001 0.1659 0.9411; 0.1661 0.4142 0.9433; 0.0112 0.5069 0.1897; 0.1536 0.7609 0.1887; 0.9995 0.6653 0.4439; 0.1590 0.9166 0.4399; 0.9996 0.4995 0.6955; 0.1607 0.7545 0.6929; 0.0006 0.6661 0.9401; 0.1657 0.9187 0.9422; 0.3314 0.0021 0.1918; 0.5019 0.2433 0.1914; 0.3325 0.1756 0.4390; 0.5132 0.4113 0.4414; 0.3319 0.9997 0.6982; 0.4997 0.2416 0.6906; 0.3328 0.1673 0.9432; 0.4981 0.4150 0.9492; 0.3334 0.4866 0.2001; 0.5011 0.7647 0.1873; 0.3331 0.6767 0.4349; 0.5068 0.9165 0.4416; 0.3249 0.4980 0.6936; 0.5054 0.7525 0.6949; 0.3306 0.6646 0.9696; 0.4936 0.9163 0.9395; 0.6685 0.9989 0.1972; 0.8341 0.2386 0.1894; 0.6696 0.1649 0.4425; 0.8347 0.4152 0.4430; 0.6688 0.9998 0.6927; 0.8338 0.2511 0.6942; 0.6662 0.1724 0.9395; 0.8352 0.4171 0.9507; 0.6578 0.4964 0.1881; 0.8435 0.7564 0.1890; 0.6681 0.6656 0.4459; 0.8347 0.9156 0.4429; 0.6741 0.5032 0.6964; 0.8343 0.7509 0.6942; 0.6676 0.6676 0.9476; 0.8403 0.9145 0.9399"}}, "run_times": ["one phase's search with PET-MAD, and its r²SCAN+rVV10 relaxations in our DFT code (96 atoms): 164 s on 4 vCPUs (AMD EPYC).", "one phase's search with PET-MAD, and its r²SCAN+rVV10 relaxations in our DFT code (96 atoms): 124 s on 8 vCPUs (AMD EPYC).", "one phase's r²SCAN+rVV10 relaxations in our DFT code as a clamped film, with starts and steps from PET-MAD (96 atoms): 239 s on 8 vCPUs (Intel Xeon).", "r²SCAN+rVV10 relaxations and responses to fields and strains, for 1 phase, in our DFT code (96 atoms): 125 s on one H100.", "the phases relaxed again in r²SCAN, in our DFT code, with steps from PET-MAD (96 atoms): 102 s on 8 vCPUs (Intel Xeon).", "r²SCAN relaxations and responses to fields and strains, for 1 phase, in our DFT code (96 atoms): 4,827 s on 16 vCPUs (Intel Xeon 6975P-C).", "the phases relaxed again in PBEsol, in our DFT code, with steps from PET-MAD (96 atoms): 117 s on 8 vCPUs (Intel Xeon).", "PBEsol relaxations and responses to fields and strains, for 1 phase, in our DFT code (96 atoms): 2,255 s on 16 vCPUs (Intel Xeon).", "the phases relaxed again in LDA, in our DFT code, with steps from PET-MAD (96 atoms): 51 s on 8 vCPUs (AMD EPYC).", "LDA relaxations and responses to fields and strains, for 1 phase, in our DFT code (96 atoms): 1,555 s on 16 vCPUs (AMD EPYC).", "HSE06 single points in our DFT code, with a search for lower electronic states (96 atoms): 13 s on one H100."]}